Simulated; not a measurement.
{"formula": "La2CuN", "space_group": "Cmcm", "property": "electric field gradients and quadrupole couplings", "method": {"name": "r²SCAN", "program": "dft", "known_error": "In our tests on 74 crystals, 83 quadrupole couplings of various elements lay typically 10% from the measured ones, and within 25% four times in five, though small ones can be far off."}, "notes": ["The gradients are for atoms at rest. Vzz is the tensor's principal value of largest size. A coupling is the size of eQVzz/h, for the isotope's tabulated quadrupole moment Q (Stone, IAEA, INDC(NDS)-0833, 2021). A site's number counts its element's sites in the structure's order."], "caution": "Some of these results are doubtful; see the notes after them.", "structure": {"cell": {"a": 3.838, "b": 22.851, "c": 3.903}, "sites": [["La", "4c", 0, 0.0855, 0.25], ["La", "4c", 0, 0.3023, 0.25], ["Cu", "4c", 0, 0.4675, 0.25], ["N", "4c", 0, 0.1952, 0.25]], "relaxed_in": "r²SCAN", "starting_structure": "a calculated one from the Alexandria database"}, "values": {"sites": {"La1": {"Vzz_1e21_V_per_m2": -20.4, "asymmetry": 0.07, "isotope": "139La", "quadrupole_coupling_size_MHz": 102, "highest_NQR_line_MHz": 21.8}, "La2": {"Vzz_1e21_V_per_m2": 6.9, "asymmetry": 0.18, "isotope": "139La", "quadrupole_coupling_size_MHz": 34.4, "highest_NQR_line_MHz": 7.35}, "Cu": {"Vzz_1e21_V_per_m2": 5.59, "asymmetry": 0.59, "Vzz_axis": "along a", "isotope": "63Cu", "quadrupole_coupling_size_MHz": 29.7, "highest_NQR_line_MHz": 15.7}, "N": {"Vzz_1e21_V_per_m2": -2.02, "asymmetry": 0.09, "isotope": "14N", "quadrupole_coupling_size_MHz": 0.997, "highest_NQR_line_MHz": 0.77}}}, "ground_state": {"method": "r²SCAN", "program": "dft", "energy_above_hull_meV_per_atom": 47, "magnetic_order": "none"}, "notes_on_the_results": {"notes": ["By Löwdin's projections, Cu's d orbitals hold 9.70 electrons, and dxy + dx²−y² − (dxz + dyz)/2 − dz² is 0.00, with z along the axis of Vzz. These counts move charge from anions to cations, so they compare only between sites with like neighbours, and to about 0.03 electron. A positive imbalance makes Vzz more positive, but uneven p orbitals, which aren't counted, often outweigh it.", "At La1, La2 and N, a coarser mesh of k-points may change the gradient by up to a quarter, or by 0.04 × 10²¹ V/m² where it is small."]}, "run_times": {"this_property": ["r²SCAN single point with electric field gradients, 2 runs (8 atoms): 11 s (1,280 k-points) and 26 s (2,700 k-points) on 16 vCPUs (AMD EPYC).", "r²SCAN single point (8 atoms, 640 k-points): 64 s on 4 vCPUs (AMD EPYC).", "Together these used 14 vCPU-minutes."]}}